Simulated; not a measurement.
{"formula": "Gd2Tl", "space_group": "P6_3/mmc", "property": "electric field gradients and quadrupole couplings", "method": {"name": "r²SCAN", "program": "dft", "known_error": "In our tests on 74 crystals, none a known magnet or with a U, 83 quadrupole couplings lay typically 10% from the measured ones, but small ones can be far off, and in four salts with nearly degenerate d orbitals Fe's Mössbauer splittings were mostly 1.6 to 3 times too large."}, "notes": ["The gradients are for atoms at rest. Vzz is the tensor's principal value of largest size. A coupling is the size of eQVzz/h, for the isotope's tabulated quadrupole moment Q (Stone, IAEA, INDC(NDS)-0833, 2021). A site's number counts its element's sites in the structure's order.", "Spin–orbit coupling is left out, which can move the gradients at and beside Gd and Tl. In our tests it moved some heavy elements' by next to nothing, and Bi's in Bi₂Se₃ by over half.", "The gradient at Gd1 and Gd2 is less sure than the known error says: in our tests on three metals, Gd's was 0.4 to 1.6 times the measured one.", "We haven't compared a gradient at Tl with measurement, so the known error doesn't cover it.", "The gradients are those of the magnetic state, whose order, uneven filling of the orbitals or slight distortion can give a site a gradient or an asymmetry that the structure's symmetry forbids. Where it makes a site's atoms differ, the largest is given. An NQR line leaves out the hyperfine field of that order, which would split it.", "The remaining notes are on the crystal's structure and ground state.", "r²SCAN can choose the wrong magnetic order in a metal."], "caution": "Some of these results are doubtful; see the notes after them.", "values": {"sites": {"Gd1": {"Vzz_1e21_V_per_m2": -2.36, "asymmetry": 0.91, "Vzz_axis": "towards a neighbouring Tl", "isotope": "155Gd", "quadrupole_coupling_size_MHz": 72.5, "highest_NQR_line_MHz": 40.9}, "Gd2": {"Vzz_1e21_V_per_m2": -6.8, "asymmetry": 0.08, "Vzz_axis": "at right angles to c", "isotope": "155Gd", "quadrupole_coupling_size_MHz": 209, "highest_NQR_line_MHz": 105}, "Tl": {"Vzz_1e21_V_per_m2": 7.38, "asymmetry": 0.05}}}, "structure": {"cell": {"a": 5.457, "c": 6.757}, "sites": [["Gd", "2a", 0, 0, 0], ["Gd", "2c", "1/3", "2/3", 0.25], ["Tl", "2d", "1/3", "2/3", 0.75]], "relaxed_in": "r²SCAN", "starting_structure": "a measured one from the Crystallography Open Database"}, "ground_state": {"method": "r²SCAN", "program": "dft", "energy_above_hull_meV_per_atom": 0, "magnetic_order": "antiferromagnetic"}, "notes_on_the_results": {"notes": ["At Tl, a coarser mesh of k-points may change the gradient by up to a quarter, or by 0.04 × 10²¹ V/m² where it is small.", "Where the asymmetry is near 1, Vzz's sign and axis say little.", "The remaining notes are on the crystal's structure and ground state.", "In its magnetic order, a distortion strains the crystal by up to 1.0% and shifts atoms by up to 0.04 Å, which is averaged out in the structure that is given."]}, "run_times": {"this_property": ["r²SCAN single point with electric field gradients, 2 runs (12 atoms, spin-polarised): 49 s (280 k-points) and 62 s (540 k-points) on 16 vCPUs (AMD EPYC)."]}}